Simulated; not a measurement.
{"formula": "Zr2Ni3Si", "space_group": "P6_3/mmc", "property": "electric field gradients and quadrupole couplings", "method": {"name": "r²SCAN", "program": "our DFT code", "known_error": "In our tests on 74 crystals, 83 quadrupole couplings of various elements lay typically 10% from the measured ones, and within 25% four times in five, though small ones can be far off."}, "notes": ["The gradients are for atoms at rest. Vzz is the tensor's principal value of largest size. A coupling is the size of eQVzz/h, for the isotope's tabulated quadrupole moment Q (Stone, IAEA, INDC(NDS)-0833, 2021).", "The gradient at Ni is less sure than the known error says. In our repeats of gradients over 0.3 × 10²¹ V/m² that passed our other checks, our DFT code's and VASP's sizes differed by over a quarter at 17 of 48 sites of Ni and 12 of 44 of Ir, against 4% of all others."], "caution": "Some of these results are doubtful; see the notes after them.", "structure": {"cell": {"a": 5.001, "c": 7.748}, "sites": [["Zr", "4f", "1/3", "2/3", 0.0534], ["Ni", "6h", 0.8328, 0.6656, 0.25], ["Si", "2a", 0, 0, 0]], "relaxed_in": "r²SCAN", "starting_structure": "a calculated one from the Materials Project"}, "values": {"sites": {"Zr": {"Vzz_1e21_V_per_m2": -2.41, "asymmetry": 0.0, "isotope": "91Zr", "quadrupole_coupling_size_MHz": 10.3, "highest_NQR_line_MHz": 3.08}, "Ni": {"Vzz_1e21_V_per_m2": 1.21, "asymmetry": 0.94, "Vzz_axis": "along c", "isotope": "61Ni", "quadrupole_coupling_size_MHz": 4.73, "highest_NQR_line_MHz": 2.69}, "Si": {"Vzz_1e21_V_per_m2": 0.04, "asymmetry": 0.0}}}, "ground_state": {"method": "r²SCAN", "program": "our DFT code", "energy_above_hull_meV_per_atom": 52, "magnetic_order": "none"}, "notes_on_the_results": {"notes": ["By Löwdin's projections, Ni's d orbitals hold 8.81 electrons, and dxy + dx²−y² − (dxz + dyz)/2 − dz² is 0.00, with z along the axis of Vzz. These counts move charge from anions to cations, so they compare only between sites with like neighbours, and to about 0.03 electron. A positive imbalance makes Vzz more positive, but uneven p orbitals, which aren't counted, often outweigh it.", "At Zr and Si, a coarser mesh of k-points may change the gradient by up to a quarter, or by 0.04 × 10²¹ V/m² where it is small.", "Where the asymmetry is near 1, Vzz's sign and axis say little."]}, "run_times": {"this_property": ["Our DFT code, r²SCAN single point with electric field gradients (12 atoms, 1,521 k-points): 10 s on 16 vCPUs (AMD EPYC).", "Our DFT code, r²SCAN single point with electric field gradients (12 atoms, 700 k-points): 21 s on 4 vCPUs (AMD EPYC).", "Our DFT code, r²SCAN single point (12 atoms, 700 k-points): 28 s on 4 vCPUs (AMD EPYC).", "Together these used 5.9 vCPU-minutes."]}}